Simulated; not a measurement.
{"formula": "NiIrCu", "space_group": "Cmcm", "property": "plasma frequency and Fermi velocity", "method": {"name": "r²SCAN", "program": "The DFT code and BoltzTraP2 26.3.1", "known_error": "In our tests on 28 metals, its plasma frequencies missed the measured ones by 13% in the median and were mostly too high, most of all in the magnets Fe and FeSn, at 1.7 and 2.6 times the measured."}, "notes": ["BoltzTraP2 interpolated the bands from 4320 irreducible k-points. The sums over the Fermi surface are at 300 K, without spin–orbit coupling. The plasma frequency is Drude's, unscreened. All electrons are taken to have one mean free path λ, which isn't calculated. Correlations that make electrons heavier are left out.", "These are the figures of the magnetic order that is given, and can change much with that order."], "caution": "The crystal's structure or ground state is in some doubt; see the notes after the results.", "values": {"plasma_frequency_eV": 4.5, "rms_fermi_velocity_1e5_m_per_s": 3.23, "resistivity_times_mean_free_path_1e-16_ohm_m2": 8.89, "lowest_plasma_frequency_eV": 3.34, "highest_plasma_frequency_eV": 5.26, "resistivity_times_mean_free_path_along_best_axis_1e-16_ohm_m2": 6.83, "resistivity_times_mean_free_path_along_worst_axis_1e-16_ohm_m2": 16.9}, "structure": {"cell": {"a": 2.645, "b": 13.124, "c": 4.218}, "sites": [["Ni", "4c", 0, 0.1098, 0.25], ["Ir", "4c", 0, 0.4399, 0.25], ["Cu", "4c", 0, 0.7706, 0.25]], "relaxed_in": "r²SCAN", "starting_structure": "a calculated one from the Alexandria database"}, "ground_state": {"method": "r²SCAN", "program": "dft", "energy_above_hull_meV_per_atom": 95, "magnetic_order": "antiferromagnetic", "kind_of_order_is_decided_in_this_method": false}, "notes_on_the_results": {"notes": ["The plasma frequency is 5.26 eV along a, 4.68 along c and 3.34 along b, with a root mean square of 4.50. On their own k-mesh, these sums have 0.90 states per eV and atom at the Fermi level.", "The resistivity times λ is 6.83 × 10⁻¹⁶ Ω m² along a, 7.58 along c and 16.9 along b, with a harmonic mean of 8.89.", "The remaining notes are on the crystal's structure and ground state.", "The magnetic order is undecided, since the lowest states are too close to rank with confidence. DFT often gives a metal weak moments that the real one lacks, so this one's may not be real."]}, "run_times": {"this_property": ["r²SCAN single point with band energies, 26 runs (12 atoms, 630 k-points, spin-polarised): from 28 s (bands at 332 k-points) to 77 s (bands at 320 k-points) on 16 vCPUs, summing to 19 min.", "BoltzTraP2, band interpolation and Boltzmann transport, 4 runs (12 atoms): from 7 s (30 bands, 110 irreducible k-points) to 23 s (30 bands, 1,612 irreducible k-points) on 4 vCPUs (Intel Xeon), summing to 49 s.", "BoltzTraP2, band interpolation and Boltzmann transport (12 atoms, 30 bands, 4,320 irreducible k-points): 69 s on 32 vCPUs (Intel Xeon).", "Together these used 5.7 vCPU-hours."]}}